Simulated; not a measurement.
{"formula": "VAsO4", "space_group": "P2_1/c", "property": "band gap", "method": {"name": "HSE06, without phonons or spin–orbit coupling", "program": "dft", "known_error": "In our tests on seven magnetic oxides of Ti or V, HSE06's gap was 0.9 to 2.2 eV wider than the measured one."}, "notes": ["The least direct gap is taken within one spin.", "HSE06's band edges were sought on its k-mesh, at points where the ground state's bands lie at or near their edges, and where its own levels pointed to a narrower gap. So a place that symmetry doesn't fix is usually taken from those bands, and is only rough.", "Excitations within a partly filled d shell can absorb light far below this gap.", "Coordinates of k are in the reciprocal axes of the conventional cell.", "The remaining notes are on the crystal's structure and ground state.", "r²SCAN can choose the wrong magnetic order, or give one to a crystal that really has none."], "caution": "The crystal's structure or ground state is in some doubt; see the notes after the results.", "structure": {"cell": {"a": 6.412, "b": 5.961, "c": 7.916, "beta": 113.13}, "sites": [["V", "4e", 0.1331, 0.1082, 0.2118], ["As", "4e", 0.294, 0.6013, 0.1441], ["O", "4e", 0.1134, 0.6705, 0.5701], ["O", "4e", 0.1459, 0.0534, 0.7441], ["O", "4e", 0.2879, 0.4871, 0.9496], ["O", "4e", 0.449, 0.1691, 0.2068]], "relaxed_in": "r²SCAN", "starting_structure": "a calculated one from the Materials Project"}, "values": {"band_gap_eV": 2.99, "gap_type": "indirect", "valence_top_at": "Γ", "conduction_bottom_at": "near k = (0.34, 0, −0.64)", "least_direct_gap_eV": 3.03, "least_direct_gap_at": "Γ"}, "ground_state": {"method": "r²SCAN", "program": "dft", "energy_above_hull_meV_per_atom": 164, "band_gap_eV": 0.87, "magnetic_order": "ferromagnetic"}, "notes_on_the_results": {"notes": ["Both edges belong to the majority spin.", "The remaining notes are on the crystal's structure and ground state.", "Another structure of this formula, one built by analogy with a form of VPO₄, in space group Cmcm, lies 90 meV per atom below the crystal."]}, "run_times": {"this_property": ["HSE06 single point with band energies (24 atoms, 30 k-points, bands at 7 k-points, spin-polarised): 96 s on 16 vCPUs (Intel Xeon)."]}}